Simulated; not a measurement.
{"formula": "CaNi2Al3", "space_group": "P6/mmm", "property": "plasma frequency and Fermi velocity", "method": {"name": "r²SCAN", "program": "The DFT code and BoltzTraP2 26.3.1", "known_error": "In our tests on 28 metals, its plasma frequencies missed the measured ones by 13% in the median and were mostly too high, most of all in the magnets Fe and FeSn, at 1.7 and 2.6 times the measured."}, "notes": ["BoltzTraP2 interpolated the bands from 429 irreducible k-points. The sums over the Fermi surface are at 300 K, without spin–orbit coupling. The plasma frequency is Drude's, unscreened. All electrons are taken to have one mean free path λ, which isn't calculated. Correlations that make electrons heavier are left out."], "caution": "The crystal's structure or ground state is in some doubt; see the notes after the results.", "values": {"plasma_frequency_eV": 4.97, "rms_fermi_velocity_1e5_m_per_s": 4.83, "resistivity_times_mean_free_path_1e-16_ohm_m2": 11.5, "lowest_plasma_frequency_eV": 4.62, "highest_plasma_frequency_eV": 5.61, "resistivity_times_mean_free_path_along_best_axis_1e-16_ohm_m2": 10.3, "resistivity_times_mean_free_path_along_worst_axis_1e-16_ohm_m2": 12.2}, "structure": {"cell": {"a": 5.351, "c": 3.9}, "sites": [["Ca", "1a", 0, 0, 0], ["Ni", "2c", "1/3", "2/3", 0], ["Al", "3g", 0.5, 0, 0.5]], "relaxed_in": "r²SCAN", "starting_structure": "a calculated one from the Alexandria database"}, "ground_state": {"method": "r²SCAN", "program": "dft", "energy_above_hull_meV_per_atom": 80, "magnetic_order": "none"}, "notes_on_the_results": {"notes": ["The plasma frequency is 4.62 eV in the ab plane and 5.61 along c, with a root mean square of 4.97. On their own k-mesh, these sums have 0.65 states per eV and atom at the Fermi level.", "The resistivity times λ is 12.2 × 10⁻¹⁶ Ω m² in the ab plane and 10.3 along c, with a harmonic mean of 11.5.", "The remaining notes are on the crystal's structure and ground state.", "Another structure of this formula, one built by analogy with a form of CaNi₂Ga₃, in space group Cmcm, lies 62 meV per atom below the crystal."]}, "run_times": {"this_property": ["r²SCAN single point with band energies, 4 runs (6 atoms, 640 k-points): from 7 s (bands at 84 k-points) to 17 s (bands at 320 k-points) on 4 vCPUs (Intel Xeon), summing to 47 s.", "r²SCAN single point with band energies (6 atoms, 640 k-points, bands at 429 k-points): 4 s on 16 vCPUs (AMD EPYC).", "BoltzTraP2, band interpolation and Boltzmann transport, 3 runs (6 atoms, 5 bands): from 8 s (84 irreducible k-points) to 9 s (171 irreducible k-points) on 4 vCPUs (AMD EPYC), summing to 25 s.", "Together these used 5.9 vCPU-minutes."]}}